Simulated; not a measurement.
{"property": "binding of a point defect to a dislocation", "host": "Si", "host_structure": "diamond-cubic", "dislocation": "30° Shockley partial", "burgers_vector": "1/6⟨112⟩, 2.22 Å long", "line": "⟨110⟩", "glide_plane": "{111}", "form": "glide set, with its core atoms paired along the line", "defect": "Hf in place of Si", "series": ["Substitutes for Si, and its vacancy, at the 30° Shockley partial in Si, by defect", "Hf in place of Si at the dislocations of Si, by dislocation", "Substitutional Hf at the 30° Shockley partial in diamond-cubic elements, by host"], "definition": "The defect's energy in the perfect crystal less that at its best place found at the core, each over the same cell without it, so that a positive value means attraction. The defect is defined by the atoms added and removed, and may take any shape. The main value has the Fermi level at the middle of each method's own gap, and on each side the charge that HSE06 makes stable there, among those found. The cores' own bands keep their filling.", "cell": "A periodic cell of 576 atoms, 15.4 Å long along the line, has two straight dislocations of opposite sign, joined by a ribbon of intrinsic stacking fault. Each lies 18 Å from the nearest other, and the cell was strained to cancel its mean stress, except along the line. One dislocation takes the defect.", "method": "Plane-wave PAW DFT in our DFT code, at 0 K, with no vibrations or spin–orbit coupling. Every run has a cutoff of 330 eV (the middle of its fade, and below the program's default for many elements) and Gaussian smearing of 0.01 eV. r²SCAN relaxed the structures, at its own lattice. The values in HSE06 and a dielectric-dependent r²SCAN hybrid (8.5% exact exchange, which is 1/ε∞ in r²SCAN) are single points on those. Each supercell's energy follows our DFT code's search for lower electronic states, magnetic ones included. The reference is a perfect supercell of 576 atoms with the same length along the line. Forces are under 0.02 eV/Å, at the k-point (¼, ¼, ¼). Charged cells have Kumagai and Oba's correction, with r²SCAN's static permittivity (a mean of 11.7), and the two cells are aligned by the potential at the atoms farthest from the cores. A charge counts only where our own test finds its carriers bound to the defect, and not spread through the cell or along a core. A carrier that only a hybrid's own relaxation would trap is missed.", "search": "At the core the learned potential PET-MAD made 79 relaxations, from unlike sites and from random leaps. At each charge of the main search another learned potential relaxed 59 starts. DFT relaxed 11 structures: the lowest of those and some sites picked for their strain or bonding, and at other charges its own lowest and some with a bond opened. The perfect crystal was searched likewise, with 11 in DFT.", "known_errors": "This kind of calculation missed its small check against measurements. In Si, r²SCAN binds neutral O 44% and neutral B 90% more strongly than measured, and neutral Au 53% more weakly, though measurements average over sites. A weaker check of sites, mostly against images of nitride alloys, passed with 9 of 10: in eight cases in GaN, AlN and diamond (four from one experiment) r²SCAN puts the solute on the observed side of the core, as its size alone would, and in GaN it picks the dislocation that gathers more Al, but not the one that gathers more Mg. Binding energies in other hosts, and the charge levels, are unchecked. In 15 repeats, a cell with 1.8 times the atoms changed r²SCAN's binding by 0.025 eV (3%) on average, and by up to 0.08 eV (20%) for a charged dopant in GaAs. In 5, a longer line changed it by 0.016 eV (1%) on average. In 29 random cases, two searches from different seeds, one twice as wide and neither with exchanges of atoms, gave main values within 0.05 eV in 25. For a vacancy and an interstitial in SiC they differed by 0.6 and 0.7 eV (19 and 66%). In 6 cases the energy at some charge differed by over 0.1 eV, so the other charges and the levels are less sure. On 67 bindings in 14 semiconductors, r²SCAN in VASP differed by 0.024 eV (2%) on average, and at most by 0.18 eV (43%), for Cu in InP. That leaves out five in which VASP ended in another spin state, and those in which it gave no value. In 58 tests of r²SCAN, PBEsol and RPBE on small cells, these settings gave forces within 0.5% of those at 600 eV with the default cores.", "charge": {"at_the_core": 0, "in_the_perfect_crystal": 0}, "binding_energy_eV": {"r²SCAN": 1.12, "HSE06": 1.09, "dielectric-dependent r²SCAN hybrid": 1.09}, "agreement": "All find attraction. They span 0.03 eV, or 3% of their mean size.", "by_charge": {"+2": {"r²SCAN at the core": "leaves holes in a band", "r²SCAN in the perfect crystal": "9 Si at 2.57–3.16 Å, 0.0 μB, and metastable, as freeing carriers to a band gains 0.43 eV"}, "+1": {"r²SCAN at the core": "not calculated", "r²SCAN in the perfect crystal": "9 Si at 2.56–3.13 Å, 1.0 μB, and metastable, as freeing carriers to a band gains 0.43 eV"}, "0": {"r²SCAN at the core": "7 Si at 2.55–2.99 Å, 0.0 μB", "r²SCAN in the perfect crystal": "4 Si at 2.58–2.59 Å, 0.0 μB", "binding_eV": {"r²SCAN": 1.12, "HSE06": 1.09}}, "−2": {"r²SCAN at the core": "leaves electrons in a band", "r²SCAN in the perfect crystal": "leaves electrons in a band"}}, "charge_levels": {"about": "Transitions between the charges that count, in eV above the perfect crystal's valence edge, so with no shallow, hydrogen-like ones. HSE06 has only the charges that r²SCAN makes stable in or near its gap, at the core or in the crystal. The core's are given only within the window in which the clean core stays neutral, as judged by the clean array's bands and by opening a bond to trap two carriers.", "r²SCAN": {"crystal's_gap": 0.77, "in_the_perfect_crystal": "none found", "window": [0.14, 0.73], "at_the_core": "none found", "binding_eV_with_the_Fermi_level_at_the_window's_ends": [1.12, 1.12]}, "HSE06": {"crystal's_gap": 1.15, "in_the_perfect_crystal": "none found", "window": [0.16, 1.11], "at_the_core": "none found", "binding_eV_with_the_Fermi_level_at_the_window's_ends": [1.09, 1.09]}}, "by_place": {"about": "r²SCAN's binding at each unlike place that it relaxed, with the charge 0 there and in the perfect crystal.", "columns": ["x from the core's middle (Å)", "y", "the clean site's volume (% over the crystal's)", "nearest atoms", "binding (eV)"], "rows": [[-0.5, 1.2, 1.1, "7 Si at 2.55–2.99 Å", 1.12], [-0.1, -3.4, 3.7, "5 Si at 2.58–3.07 Å", 1.0], [-0.3, -0.3, 1.1, "8 Si at 2.48–3.06 Å", 0.89], [0.5, 1.0, 1.9, "6 Si at 2.54–3.05 Å", 0.85], [-1.7, -0.2, 8.3, "4 Si at 2.58–2.62 Å", 0.45], [-1.0, 3.2, -5.0, "6 Si at 2.51–2.91 Å", 0.18], [-9.5, -8.8, 0.1, "4 Si at 2.59 Å", 0.02, "between the dislocations"]]}, "structures_in_r²SCAN": {"about": "Of the main states. Atoms are given in Å from the guest, with z along the line, and at the core y normal to {111}. The crystal's nearest neighbours are 2.36 Å apart. A Löwdin charge depends on its basis, and suits only a comparison of the two places.", "clean_core": {"period_ang": 7.7, "in_7.70_ang_of_line": {"rings_of_3_4_5_or_7_atoms": {"5": 3}, "atoms_without_their_four_usual_neighbours": {}}, "shortest_and_longest_bonds_ang": {"Si–Si": [2.31, 2.46]}, "least_and_greatest_bond_angle_deg": [90, 126]}, "at_the_core": {"ang_from_the_core's_middle": 1.3, "side": "the extra half-plane's (compressed)", "clean_site's_Voronoi_volume_percent_over_the_crystal's": 1.1, "clean_site's_neighbours": {"Si": 4}, "electron's_potential_energy_at_the_clean_site_over_the_far_atoms'_eV": 0.02, "nearest_atoms": "7 Si at 2.55–2.99 Å", "ang_off_its_site": 0.88, "host_atoms_that_moved_over_0.3_bonds": 0, "Lowdin_charge_e": 0.49, "moment_added_to_the_cell_muB": 0.0, "atoms": ["Hf 0.00 0.00 0.00", "Si 0.69 2.00 1.42", "Si -1.25 -1.36 1.81", "Si 0.72 -0.44 -2.46", "Si -2.58 -0.59 -0.26", "Si 2.33 -1.21 0.67", "Si -0.46 2.71 -0.57", "Si -1.42 -1.35 -2.25", "Si -2.64 1.79 -0.41", "Si 0.63 1.87 -2.57", "Si 3.75 -0.59 -1.09", "Si 2.85 2.71 1.07"]}, "in_the_perfect_crystal": {"nearest_atoms": "4 Si at 2.58–2.59 Å", "ang_off_its_site": 0.01, "host_atoms_that_moved_over_0.3_bonds": 0, "Lowdin_charge_e": 0.87, "moment_added_to_the_cell_muB": 0.0, "relaxation_volume_from_the_cell's_pressure_ang3": 14.7, "atoms": ["Hf 0.00 0.00 0.00", "Si 1.23 -0.87 2.10", "Si 1.23 -0.87 -2.10", "Si -2.43 -0.87 0.00", "Si 0.01 2.59 0.00", "Si 0.00 0.00 3.89", "Si 0.00 0.00 -3.89", "Si -3.38 0.00 1.96", "Si -1.12 3.19 1.96", "Si -3.38 0.00 -1.96", "Si -1.12 3.19 -1.96", "Si 2.27 3.19 0.00", "Si -2.25 -3.20 0.00", "Si 3.40 0.00 1.95", "Si 3.40 0.00 -1.95", "Si 1.14 -3.20 1.95", "Si 1.14 -3.20 -1.95"]}}, "run_times": ["r²SCAN relaxation of the host alone in the dipole's cell, with a search for lower electronic states, in our DFT code (576 atoms): 293 s on 32 vCPUs (AMD EPYC).", "a search of a defect's sites and shapes, with the learned potential PET-MAD, 2 runs (576 atoms): 318 to 361 s each on 16 vCPUs (Intel Xeon).", "r²SCAN relaxation of the defect in the dipole's cell, with a search for lower electronic states, in our DFT code, 11 runs (576 atoms): 43 to 60 s each on one H100.", "relaxations with a learned potential, and not DFT, 7 runs (576 atoms): 5 to 24 s each on one shared H100.", "HSE06 single point of the defect in the dipole's cell, with a search for lower electronic states, in our DFT code (576 atoms): 57 s on one H100.", "HSE06 single point of the host alone in the dipole's cell, with a search for lower electronic states, in our DFT code (576 atoms): 46 s on one H100.", "r²SCAN relaxation of carriers that the clean core traps, in the dipole's cell, with a search for lower electronic states, in our DFT code, 2 runs (576 atoms): 335 to 360 s each on 32 vCPUs (AMD EPYC).", "dielectric-dependent r²SCAN hybrid single point of the defect in the dipole's cell, with a search for lower electronic states, in our DFT code (576 atoms): 74 s on one H100.", "dielectric-dependent r²SCAN hybrid single point of the host alone in the dipole's cell, with a search for lower electronic states, in our DFT code (576 atoms): 57 s on one H200.", "r²SCAN relaxation of the host alone in the perfect supercell, with a search for lower electronic states, in our DFT code (576 atoms): 321 s on 32 vCPUs (AMD EPYC).", "r²SCAN relaxation of the defect in the perfect supercell, with a search for lower electronic states, in our DFT code, 11 runs (576 atoms): 37 to 54 s each on one H100.", "HSE06 single point of the defect in the perfect supercell, with a search for lower electronic states, in our DFT code, 2 runs (576 atoms): 53 to 64 s each on one H100.", "HSE06 single point of the host alone in the perfect supercell, with a search for lower electronic states, in our DFT code (576 atoms): 47 s on one H100.", "dielectric-dependent r²SCAN hybrid single point of the defect in the perfect supercell, with a search for lower electronic states, in our DFT code (576 atoms): 70 s on one H100.", "dielectric-dependent r²SCAN hybrid single point of the host alone in the perfect supercell, with a search for lower electronic states, in our DFT code (576 atoms): 56 s on one H200."]}